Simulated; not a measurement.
{"title": "F₂ breaking the Si–Si dimer bond of (*Ge)₂(*SiF)SiF, on Si(100)-(2×1), with one F on each dimer atom", "sort": "cleavage of a dimer bond", "process": "chemical etching, by neutral molecules or atoms in a vacuum, with no ions, light or solvent", "equation": "(*Ge)₂(*SiF)SiF + F₂(g) → (*Ge)₂SiF₂ + *SiF₂", "notation": "A star marks an atom that is bound to the rest of the solid, a dot a dangling bond, and (g) one molecule or atom in the gas.", "surface": "Si(100)-(2×1), with one F on each dimer atom. Ge took the place of two of the Si atoms that bind the reacting atom to the solid.", "molecules": ["F₂, fluorine"], "series": [{"series": "A molecule breaks one of a surface atom's bonds (the proton's relay: none; the surface: Si(100)-(2×1), with one F on each dimer atom; the site: 1; the bond: to *SiF (a dimer bond); the atom's end groups: F; the atom's bonds to the solid: 3; the atom's replaced neighbours: 2 Ge)", "what_changes": "the etchant", "here": "F₂"}, {"series": "A molecule breaks one of a surface atom's bonds (the etchant: F₂; the proton's relay: none; the surface: Si(100)-(2×1), with one F on each dimer atom; the site: 1; the atom's end groups: F; the atom's bonds to the solid: 3; the atom's replaced neighbours: 2 Ge; the kind of bond: one to the solid)", "what_changes": "the bond", "here": "to *SiF (a dimer bond)"}, {"series": "A molecule breaks one of a surface atom's bonds (the etchant: F₂; the proton's relay: none; the surface: Si(100)-(2×1), with one F on each dimer atom; the site: 1; the atom's end groups: F; the atom's bonds to the solid: 3; the kind of bond: one to the solid)", "what_changes": "the atom's replaced neighbours, and where an atom has unlike bonds the one that breaks", "here": "2 Ge, bond to *SiF (a dimer bond)"}, {"series": "A molecule breaks one of a surface atom's bonds (the etchant: F₂; the proton's relay: none; the surface: Si(100)-(2×1), with one F on each dimer atom; the site: 1; the atom's end groups at first: F; the atom's replaced neighbours: 2 Ge; the kind of bond: one to the solid; the earlier steps' gas: F₂)", "what_changes": "the number of earlier steps on that atom, and where an atom has unlike bonds the one that breaks", "here": "0, (*Ge)₂(*SiF)SiF, bond to *SiF (a dimer bond)"}, {"series": "A molecule breaks one of a surface atom's bonds (the etchant: X₂; the proton's relay: none; the surface: Si(100)-(2×1), with one X on each dimer atom; the site: 1; the bond: to *SiX (a dimer bond); the atom's end groups: X; the atom's bonds to the solid: 3; the atom's replaced neighbours: 2 Ge)", "what_changes": "the halogen X", "here": "F"}], "method": {"slab": "The slab was cut from the bulk crystal, with 7 atomic layers and an H-capped back. The lowest 2 layers and their H are held. For this record DFT relaxed all but the 32 held atoms of the slab's 80 (Ge₂Si₅₄H₁₆F₈), in a periodic cell of 10.87 by 10.87 Å at 90° (1.18 nm²) that is 25 Å high.", "dft": "Plane-wave PAW DFT, with a cutoff of 570 eV (around which the plane waves fade out), a 2×2 mesh of k-points shifted from Γ by 0.5 and 0.5 of a step, Gaussian smearing of 0.01 eV and a dipole correction. Each gas is one molecule in a box, at the same cutoff. Structures were converged on r²SCAN+rVV10's own forces, to 0.03 eV/Å unless a doubt says otherwise, by our optimiser, in which a learned potential only chooses the next point. Each energy is then a single point with a search for lower electronic states, magnetic ones included. The values in HSE06-D3(BJ), rev-vdW-DF2, RPBE and ωB97M-V are such single points on r²SCAN+rVV10's structures, and not those methods' own minima or saddles. RPBE has no dispersion term, so can put a state that dispersion binds, as it does a large adsorbed molecule, far too high.", "search": "Paths were searched with the potential PET-MAD (PET-MAD-S 1.6, learned from r²SCAN without spin), with D3(BJ) added. From 1 choice of reacting atoms it relaxed 80 poses with the bonds half made, tried to climb from 10 of them to saddles, and drove the bonds from 26 other starts, and found 3 paths, repeats included. One of the lowest paths was then tried in DFT. A path, or another reaction altogether, may exist. Beside those counts, a second search from 24 new starts, with another learned potential, offered DFT no further path. Paths that begin after some other reaction were refused. That was so for 5 of the first search's tries, so another reaction may come first. Products with no other broken bond were also sought from every side of the bond. A further try sought open lines along which to lead the etchant to the bond, but none looked promising in PET-MAD, so DFT followed none.", "zero_point_terms": "They are harmonic, from the vibrations of 12 atoms at and around the reacting bonds, with all the others held.", "warnings": "The optimiser's points go through the program's interface for dynamics, which can warn of a trajectory's energy whenever the search jumps to an unrelated structure. A real change of electronic state at a given structure shows against its single point, and is then listed as a doubt."}, "known_errors": ["Where 17 saddles from the same search were set against experiments, mostly for small molecules on silicon and metals, r²SCAN+rVV10's energy from the gas was off by 0.38 eV on average (70% of their mean size), and too low in 16. Against seven measured activation energies of eliminations from silanes, halodisilanes and germanes in the gas, r²SCAN+rVV10 with zero-point terms was off by 0.18 eV on average (8%), and missed our mark on the changes between like reactions (0.28 eV off, or about 100% of their mean size). On those molecules ωB97M-V (7%) and CCSD(T) (5%) met our marks. The highest step of one atom's removal didn't predict the measured activation energies of eight whole etches of Si and SiO₂, and missed our mark. Three of those, all by halogens or their atoms, had a stage for which no path to a stable product was found, and the other five were off by 0.8 eV on average (about 80%).", "In a random 44 steps with a whole barrier, a harder search from another seed moved that by a mean 0.04 eV (3%), and lowered no highest saddle by over 0.05 eV, but in two it found only a barrier 0.3 or 0.5 eV (5 or 48%) higher. Of eight with a partial or stray path, it lowered one by 1.05 eV (75% of those barriers' mean). Of 11 with no barrier, it gave a saddle in one. ", "Energies are electronic ones, extrapolated to no smearing, with no zero-point, thermal or entropy terms and no spin–orbit coupling. They hold for this slab and coverage, and the slab's size wasn't varied for this case."], "doubts": ["In this step both of the molecule's halves form new bonds. A step in which one atom is taken and the rest escapes as a radical wasn't searched, and may be easier."], "reacting_bonds": {"mechanism_searched": "The reacting Si atom gains F, and the Si atom from which it parts gains F.", "where_the_product's_search_began": "directly", "bonds_to_form": ["Si49–F81", "Si52–F82"], "bonds_to_break": ["F81–F82", "Si49–Si52"]}, "outcome": "No path for this step was found, so the barrier is unknown. The search ended thus: “The etchant had already reacted where the path began.” The product is the lowest that a separate search with the potential found, relaxed by DFT.", "values": [{"quantity": "barrier", "definition": "No path was found.", "eV": null}, {"quantity": "reaction energy", "definition": "The energy of the surface after the step less that of the reactants apart. It's negative where the step releases energy.", "eV": {"r²SCAN+rVV10": -8.57, "HSE06-D3(BJ)": -8.26, "rev-vdW-DF2": -8.02, "RPBE": -7.26, "ωB97M-V": -8.67}, "agreement": "The slab's 4 methods with dispersion agree on the sign, and span 0.65 eV, or 8% of r²SCAN+rVV10's value. RPBE, without dispersion, has the same sign as r²SCAN+rVV10.", "zero_point_term_to_add_eV": {"r²SCAN+rVV10": 0.09}}], "states": {"about": "All of these are r²SCAN+rVV10's, unless a key names another method. An atom's number is its place in the cell, and a bonded neighbour is any atom within about 1.3 times the sum of the covalent radii, which at a saddle can be a mere contact. Energies count from the surface before the step, with any arriving gas far away. Bader's charges are left out where their basins were doubtful, and on a slab with covalent bonds between like atoms, where their signs can mislead. Löwdin's are on another scale, and are too positive by the electrons that their orbitals miss, as their mean shows. A slab's gap and edges are those of the whole thin slab at its k-points, surface states and underside included, so they aren't the material's own. Those points omit Γ, so they can overstate even the slab's gap, and serve only to compare states. Where a molecule has no bound empty level, its LUMO is a state of its box. The dipole is the whole cell's, and is positive where its positive end is on top.", "in_order": [{"state": "the surface before the step", "is": "a minimum", "lengths_Å": {"Si49–Si52": 2.42}, "bonded_neighbours_Å": {"Si49": "F73 1.60, Ge48 2.38, Ge41 2.38, Si52 2.42", "Si52": "F76 1.60, Si44 2.35, Si43 2.35, Si49 2.42"}, "loewdin_charges_e": {"Si49": 0.74, "Si52": 0.69, "mean of all atoms": 0.04}, "gap_eV": {"r²SCAN+rVV10": 1.43, "HSE06-D3(BJ)": 1.87}, "band_edges_from_the_vacuum_eV": {"r²SCAN+rVV10": {"highest_filled": -6.69, "lowest_empty": -5.26}, "HSE06-D3(BJ)": {"highest_filled": -7.06, "lowest_empty": -5.18}}, "dipole_e_Å": -1.0}, {"state": "the arriving gas", "is": "a molecule of F₂", "lengths_Å": {"F81–F82": 1.4}, "bonded_neighbours_Å": {"F81": "F82 1.40", "F82": "F81 1.40"}, "loewdin_charges_e": {"F81": 0.02, "F82": 0.02, "mean of all atoms": 0.02}, "homo_lumo_gap_eV": {"r²SCAN+rVV10": 4.73, "HSE06-D3(BJ)": 7.19}}, {"state": "the surface after the step", "is": "a minimum", "energy_eV": -8.57, "lengths_Å": {"Si49–F81": 1.58, "Si52–F82": 1.58, "F81–F82": 2.58, "Si49–Si52": 4.23}, "bonded_neighbours_Å": {"Si49": "F81 1.58, F73 1.60, Ge48 2.37, Ge41 2.37", "Si52": "F82 1.58, F76 1.60, Si44 2.34, Si43 2.34", "F81": "Si49 1.58", "F82": "Si52 1.58"}, "loewdin_charges_e": {"Si49": 1.3, "Si52": 1.25, "F81": -0.44, "F82": -0.45, "mean of all atoms": 0.04}, "gap_eV": {"r²SCAN+rVV10": 1.45, "HSE06-D3(BJ)": 1.9}, "band_edges_from_the_vacuum_eV": {"r²SCAN+rVV10": {"highest_filled": -6.67, "lowest_empty": -5.22}, "HSE06-D3(BJ)": {"highest_filled": -7.05, "lowest_empty": -5.15}}, "dipole_e_Å": -1.0}]}, "structures": {"about": "Positions in Å of the reacting groups and the atoms that hold them, with the vacuum along +z. The minima and saddles are r²SCAN+rVV10's. The slab is periodic in its plane, so two bonded atoms may be printed a cell apart.", "the surface before the step": "Ge41 4.13 6.76 13.77; Si43 4.02 1.41 13.73; Si44 6.74 4.13 13.73; Ge48 1.40 4.03 13.77; Si49 3.25 4.91 14.99; Si52 4.95 3.20 14.94; F73 2.87 5.28 16.50; F76 5.36 2.79 16.44", "the surface after the step": "Ge41 4.14 6.79 13.77; Si43 4.01 1.36 13.72; Si44 6.79 4.14 13.72; Ge48 1.36 4.01 13.77; Si49 2.56 5.59 15.07; Si52 5.55 2.60 14.98; F73 1.47 6.69 15.46; F76 6.62 1.53 15.51; F81 3.10 5.05 16.45; F82 4.92 3.24 16.28"}, "run_times": ["r²SCAN+rVV10 relaxation, with the learned potential PET-MAD choosing the steps, 6 runs (80 to 82 atoms): 45 to 267 s each on 16 vCPUs (AMD EPYC, Intel Xeon).", "r²SCAN+rVV10 single point, with a search for lower electronic states, 11 runs (80 to 82 atoms): 58 to 228 s each on 16 vCPUs (AMD EPYC, Intel Xeon).", "search for the step's paths with the learned potential PET-MAD and D3(BJ), 2 runs (82 atoms): 1,093 to 3,667 s each on 16 vCPUs (AMD EPYC).", "starts for a second search with the learned potential PET-MAD and D3(BJ), 2 runs (82 atoms): 179 to 376 s each on 8 vCPUs (AMD EPYC).", "searches for saddles and their ends with a learned potential, and not DFT, 2 runs (82 atoms): 53 to 130 s each on one shared H100.", "r²SCAN+rVV10 relaxation of a molecule in the DFT code, with the learned potential PET-MAD choosing the steps (2 atoms): 16 s on 8 vCPUs (AMD EPYC).", "r²SCAN+rVV10 single point of a molecule in the DFT code, with a search for lower electronic states (2 atoms): 18 s on 8 vCPUs (AMD EPYC).", "r²SCAN+rVV10 search for saddles and their ends in the DFT code, with the learned potential PET-MAD choosing the steps, 3 runs (82 atoms): 1,986 to 2,289 s each on 16 vCPUs (AMD EPYC, Intel Xeon).", "search for the lowest product with the learned potential PET-MAD and D3(BJ) (82 atoms): 238 s on 16 vCPUs (AMD EPYC).", "rev-vdW-DF2 single point of a molecule in the DFT code, with a search for lower electronic states (2 atoms): 8 s on 8 vCPUs (AMD EPYC).", "RPBE single point of a molecule in the DFT code, with a search for lower electronic states (2 atoms): 5 s on 8 vCPUs (AMD EPYC).", "HSE06-D3(BJ) single point of a molecule in the DFT code, with a search for lower electronic states (2 atoms): 14 s on 8 vCPUs (AMD EPYC).", "ωB97M-V single point of a molecule in the DFT code, with a search for lower electronic states (2 atoms): 33 s on 8 vCPUs (AMD EPYC).", "rev-vdW-DF2 single point, with a search for lower electronic states, 2 runs (80 to 82 atoms): 44 to 54 s each on 16 vCPUs (AMD EPYC).", "RPBE single point, with a search for lower electronic states, 2 runs (80 to 82 atoms): 40 to 129 s each on 16 vCPUs (AMD EPYC, Intel Xeon).", "HSE06-D3(BJ) single point, with a search for lower electronic states, 2 runs (80 to 82 atoms): 14 s each on one H200.", "ωB97M-V single point, with a search for lower electronic states, 2 runs (80 to 82 atoms): 34 to 42 s each on one H200.", "r²SCAN+rVV10 force constants by finite differences in the DFT code, 8 runs (80 to 82 atoms): 615 to 1,132 s each on 16 vCPUs (AMD EPYC 9755, Intel Xeon 6975P-C).", "r²SCAN+rVV10 force constants by finite differences in the DFT code (2 atoms): 20 s on 8 vCPUs (AMD EPYC).", "rev-vdW-DF2 single points on 2 structures in the DFT code, with a search for lower electronic states (82 atoms): 157 s on 16 vCPUs (Intel Xeon).", "RPBE single points on 2 structures in the DFT code, with a search for lower electronic states (82 atoms): 361 s on 16 vCPUs (Intel Xeon).", "HSE06-D3(BJ) single points on 2 structures in the DFT code, with a search for lower electronic states (82 atoms): 34 s on one H200.", "rev-vdW-DF2 single points on 3 structures in the DFT code, with a search for lower electronic states (82 atoms): 170 s on 16 vCPUs (AMD EPYC).", "RPBE single points on 3 structures in the DFT code, with a search for lower electronic states (82 atoms): 144 s on 16 vCPUs (AMD EPYC).", "HSE06-D3(BJ) single points on 3 structures in the DFT code, with a search for lower electronic states (82 atoms): 40 s on one H200.", "search for open lines to the bond with the learned potential PET-MAD and D3(BJ) (82 atoms): 368 s on 16 vCPUs (Intel Xeon).", "search for an intact product with the learned potential PET-MAD and D3(BJ) (82 atoms): 252 s on 16 vCPUs (AMD EPYC)."]}